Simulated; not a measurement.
{"formula": "Au2(Se2O5)(SeO3)2", "space_group": "C2/c", "property": "large polarons", "method": {"name": "r²SCAN, by Fröhlich's model and Feynman's solution of it, from the band masses, the Born charges and the vibrations at Γ", "program": "dft", "known_error": "In our tests on six simple semiconductors and halides, the electrons' coupling lay within 20% of the value that follows from measurements in five (listed by Devreese, arXiv:cond-mat/0004497) and was half of it in CuCl (whose measured phonon we took from memory), and holes, edges of d or f bands and compounds of Pb, Bi or Po weren't tested."}, "notes": ["Spin–orbit coupling is left out. Where an edge is made of the levels of Au or Se, other than s levels, it can change that carrier's mass severalfold, and the other values change with the mass.", "Masses are in electron masses, at the polar phonons' energy from each band edge, and α is the Fröhlich coupling. The model leaves out short-range forces, which can trap a carrier whatever its α.", "Here k is in the reciprocal vectors of the cell that is given.", "The remaining notes are on the crystal's structure and ground state.", "In our tests on compounds of Rh, Ir, Pd, Pt or Au with oxygen or a halogen, the gap in r²SCAN was typically 30 to 50% narrower than HSE06's, which may itself be too wide."], "structure": {"cell": {"a": 20.503, "b": 4.189, "c": 13.412, "beta": 115.25}, "sites": [["Au", "4a", 0, 0, 0], ["Au", "4c", 0.25, 0.25, 0], ["Se", "8f", 0.0757, 0.2509, 0.2486], ["Se", "8f", 0.1675, 0.2377, 0.5877], ["O", "4e", 0, 0.0173, 0.25], ["O", "8f", 0.0342, 0.3575, 0.1096], ["O", "8f", 0.0966, 0.0102, 0.499], ["O", "8f", 0.1285, 0.0451, 0.7537], ["O", "8f", 0.1772, 0.4122, 0.4777], ["O", "8f", 0.2337, 0.0501, 0.1243]], "relaxed_in": "r²SCAN", "starting_structure": "a measured one from the Crystallography Open Database"}, "values": {"electron_frohlich_coupling": 2.39, "electron_polaron_binding_meV": 116, "electron_polaron_mass_m_e": 3.4, "hole_frohlich_coupling": null, "hole_polaron_binding_meV": null, "hole_polaron_mass_m_e": null, "mean_longitudinal_polar_phonon_meV": 47}, "ground_state": {"method": "r²SCAN", "program": "dft", "energy_above_hull_meV_per_atom": 0, "magnetic_order": "none"}, "notes_on_the_results": {"notes": ["ε∞ is 4.30 and ε₀ is 7.34, and 1/ε∞ − 1/ε₀, as a mean over directions, is 0.0927. The longitudinal polar modes that screen most lie between 8 and 93 meV. One mean stands for them only roughly.", "Electrons, at Γ: the conductivity mass is 2.1, and α uses ⟨√m⟩² = 1.8. Summed over the polar modes, α is 2.39, and with a mean phonon of 47 meV the length √(ħ/2mω) is 6.7 Å. The polaron is bound by 116 meV, and its mass is 3.4.", "Holes, at a point near k = (0.84, 0.46, 0.1): the conductivity mass is 5.9, and α uses ⟨√m⟩² = 6.8. Summed over the polar modes, α is 4.69, and with a mean phonon of 47 meV the length √(ħ/2mω) is 3.5 Å. The polaron is bound by 235 meV, and its mass is 27. With the band's anisotropy, the coupling adds to the polaron's mass, to first order, as α = 6.12 would in a round band. By direction and band, the masses run from about 2.2 to 26 or more, so one mass stands for them only roughly. The polaron's mass is unsure, since at so strong a coupling it rises steeply with any error in α, and the carrier may trap itself. None of these numbers for the holes counts as a value, since in some directions their band turns back short of the energy at which its mass is fitted, so that the fitted masses jump from one direction to the next.", "Each band within 0.12 eV of an edge is calculated out to 0.4 Å⁻¹ from it, and interpolated smoothly between the calculated directions. The conductivity mass is from the carriers' mean squared speed in those bands, by Boltzmann's weights. Their kT is set to two fifths of the phonons' energy, so that a parabolic band's current would be carried at that energy.", "For the coupling and the range of masses, a band is taken as a parabola in each direction, which understates α and the polaron's mass where it flattens further out. Where it doesn't reach the phonons' energy, the parabola is fitted where it comes nearest to that, and is rough. In the coupling, a split-off band counts by its Boltzmann factor at 300 K, or is left out if it's over 0.04 eV away and flat in some direction. A polaron's mass is the conductivity mass times the factor that Feynman's whole solution gives for the ellipsoid that best fits its band."]}, "run_times": {"this_property": ["r²SCAN DFPT Γ-point phonons, permittivity and Born charges with their ground state (34 atoms, 40 k-points, further k-points of its own for the field's response): 3.6 min on 16 vCPUs (AMD EPYC).", "r²SCAN single point with band energies, 2 runs (34 atoms, 24 k-points): 68 s (bands at 105 k-points) and 78 s (bands at 393 k-points) on 16 vCPUs (Intel Xeon).", "r²SCAN single point with band energies (34 atoms, 24 k-points, bands at 1 k-point): 25 s on 4 vCPUs (Intel Xeon).", "Together these used 99 vCPU-minutes."]}}